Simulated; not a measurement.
{"step": "Mo(CH2CHCH2)4* + O* → Mo(CH2CHCH2)3* + CH2CH(CH2)O*", "covered_by": "O*, 16 in the cell, or 9.1 a nm²", "face": "Mo(110)", "about": "Part of a network of reactions for the thermal atomic layer deposition of Mo on itself. The slab was cut from the crystal at rev-vdW-DF2's lattice (a = 3.149 Å), and is 6.7 Å thick, with its lowest 50% of atoms held. In rev-vdW-DF2's tests of this slab with Cl, CO and an adatom, a finer k-mesh than the energies' moved an energy of adsorption by up to 0.03 eV (1.5%), a wider cell (where the site was the same) by 0.02 eV (0.8%), and more held layers by 0.02 eV (0.9%), where the percentages are of those energies' mean size. ", "method": "Plane-wave PAW DFT in our DFT code. rev-vdW-DF2 made the structures and vibrations, from starts that learned potentials proposed, and r²SCAN+rVV10, optB88-vdW and RPBE are single points on those structures. optB88-vdW is close kin to rev-vdW-DF2, so their agreement shows little. RPBE has no dispersion, so it binds large fragments too weakly, to the slab and to each other. A star marks what is adsorbed. Energies are electronic, with no zero-point energy unless they say so. PET-MAD ran with D3 dispersion. The slab is Mo100, with its lowest 50 atoms held, in a cell of 1.75 nm² by 27.5 Å, with a dipole correction. Its k-mesh is 2×2 shifted for structures and 3×3 for energies, which are extrapolated from a Gaussian smearing of 0.2 eV. Each energy had a search for lower electronic states. rev-vdW-DF2's also tested for a magnet, and the other methods have spin only where it found one. In a bond or a structure the slab's atoms are marked (s) and the layer's (l), and z is from the slab's highest atom under the layer alone. Atoms count as bonded within 1.22 times the sum of their covalent radii plus 0.1 Å, and hollows of different stacking aren't told apart. Wavenumbers are with the slab held still, so by the reduced mass the stretch of a bond to one of its atoms is too low, by up to about half where that atom is much the lighter. The layer is held still too, so the stretch of a heavy atom's bond to one of its light atoms can be several times too low. The layer's copies are spectators, and whatever the equation names is added to them. Every structure has that same count, which stay whole on the slab but are arranged anew, and its energy is taken against the layer alone, as its own search arranged it, which needn't be the lowest way. What is added can squeeze the spectators into the rest of a small cell, which can cost more than on a wide face at this coverage. Only a metal atom that is added, bare or in a complex, may bond to spectators, and not if one of its ligands is their like. Any other bond to one counts as another species, and so as another step. Whether such a layer would form, or last at a process's temperature, isn't tested here. Each reactant and product is at its lowest found, in a cell of its own with the whole layer. But Mo(CH2CHCH2)4* was sought by landing the free molecule, so a lower form may lie behind a barrier. A path may pass through such a form, and the values still count from the given one.", "the_layer_alone_in_rev-vdW-DF2": {"copies_by_their_bonds": {"O to 3 Mo": 15, "O to 4 Mo": 1}}, "search": "The learned potential PET-MAD began 64 scans, and refined the lowest. Another search began from a low pose of Mo(CH2CHCH2)4* that DFT had relaxed. DFT tried only the lowest few paths, and a lower one may exist. Moves between sites, of the spectators too, are taken to be faster than the step.", "known_errors": ["Against 15 barriers of small molecules on Ru, Rh, Ir and NiAl, derived from measurements (three are those of functionals that match molecular beams, one of them RPBE), the mean absolute error was 0.41 eV (46% of the mean size) in rev-vdW-DF2, 0.50 (55%) in r²SCAN+rVV10, 0.35 (39%) in optB88-vdW and 0.16 (18%) in RPBE. On average rev-vdW-DF2 put the 7 from the gas 0.56 eV (77%) too low, the 5 splittings on the surface 0.29 eV (31%) too low and the 3 recombinations 0.28 eV (22%) too high. In rev-vdW-DF2, 29 differences between them of over 0.2 eV (0.87 on average) were 58% off, and 86% had the right sign. So rev-vdW-DF2 missed our pass mark (0.2 eV and 25%, with differences under 50% off and 85% right in sign). RPBE met it. Trends between faces are barely tested. No measured case had a halogen, a precursor or a large ligand, or was on Mo or a silicide.", "In all 26 whole reactions that were checked against tabulated enthalpies (of metal halides, carbonyls and RuO₄), all four methods put the way from the gaseous precursor to the film too far uphill, by a mean 1.6 to 1.9 eV a molecule (47% to 57% of the mean size). Their spread doesn't show this error, and how it's shared among the steps is unknown.", "That check is of clean faces. Among spectators only two values were checked, water's binding among O on Ru and CO's barrier to burning among O on Rh (with 0.44 of a layer, against the measured 0.5), and the mean absolute error was 0.18 eV (20% of the mean size) in rev-vdW-DF2, 0.33 (37%) in r²SCAN+rVV10, 0.18 (21%) in optB88-vdW and 0.27 (30%) in RPBE. These are too few for a pass.", "A lower arrangement may exist. A fragment that is no step's reactant has seldom had such a start.", "Of 161 random states and tops on covered faces, a search twice as long from another seed found one lower by over 0.1 eV for 29 (18%), by 1.12 eV at most, and only a higher one for 25. It found one for 1 of the 2 that had none.", "In 14 random cases with no spin in the narrower cells, VASP's r²SCAN+rVV10 gave the saddles' heights over their two ends within 0.008 eV of this program's on average (1.0% of their mean size), and 0.04 eV at worst."], "outcome": "On the lowest proposed path DFT couldn't converge this step's saddle, so the barrier is only an estimate, which may be too high or too low. The top is no stationary point: DFT relaxed it with its reacting coordinates held where PET-MAD's path was highest, and with springs on any other bond within the adsorbate that was about to part. ", "in_rev-vdW-DF2": {"apart": {"Mo(CH2CHCH2)4*": "C to 2 Mo; C to 1 Mo; C to 3 Mo", "O*": "O to 3 Mo", "Mo(CH2CHCH2)3*": "Mo to 4 Mo; C to 3 Mo; C to 1 Mo (×4); C to 2 Mo (×3); Mo to a spectator's O"}, "at_the_top": {"bonds_to_the_slab_Å": {"C2–Mo(s)": [2.66], "C5–Mo(s)": [2.35, 2.41], "H6–Mo(s)": [2.02], "C7–Mo(s)": [2.33], "C10–Mo(s)": [2.23, 2.53], "C15–Mo(s)": [2.25], "O34–Mo(s)": [2.08, 2.15, 2.42]}, "own_bonds_Å": {"Mo1–C2": 2.33, "Mo1–C5": 2.24, "C2–C5": 1.47, "Mo1–H6": 2.16, "C5–H6": 1.19, "Mo1–C7": 2.44, "C5–C7": 1.48, "C10–C13": 1.51, "C13–C15": 1.49, "Mo1–C18": 2.27, "Mo1–C21": 2.29, "C18–C21": 1.41, "Mo1–C23": 2.25, "C21–C23": 1.42, "Mo1–C26": 2.28, "Mo1–C29": 2.25, "C26–C29": 1.42, "Mo1–C31": 2.24, "C29–C31": 1.42, "C13–O34": 1.66}, "bader_charge_e": -1.51, "bader_charges_e": {"Mo1": 1.32, "C2": -0.33, "C5": -0.39, "C7": -0.36, "C10": -0.36, "C13": 0.24, "C15": -0.31, "C18": -0.21, "C21": -0.09, "C23": -0.2, "C26": -0.2, "C29": -0.1, "C31": -0.19, "O34": -1.01}, "work_function_eV": {"the_layer_alone": 5.62, "with_it": 4.71}, "moment_of_the_cell_μB": 0.67, "wavenumbers_cm-1": "237i 30 46 61 80 94 106 117 128 138 171 179 203 208 220 237 263 307 335 350 361 367 371 372 386 404 409 425 453 482 507 535 555 592 594 662 674 705 726 735 737 748 754 793 842 872 877 881 885 893 899 909 922 930 946 952 987 993 1002 1007 1019 1033 1053 1140 1170 1188 1194 1202 1205 1218 1225 1256 1345 1375 1382 1385 1387 1407 1444 1449 1465 1475 2107 2828 2854 2942 2965 2974 2977 3003 3016 3019 3025 3039 3080 3091 3098 3102 3105 3109 3115 3137", "to_the_nearest_spectators_Å": ["H8–O(l) 2.12", "H4–O(l) 2.19", "H20–O(l) 2.40"]}}, "notes": ["Mo(CH2CHCH2)4* is bound differently on the clean face (C to 3 Mo (×3); C to 1 Mo (×2); H to 1 Mo (×3); C to 2 Mo), so the two faces' values are of unlike states.", "Some of the clean face's values are from a cell of another width.", "The clean face's top is no saddle."], "run_times": ["a search for a fragment's layers with the learned potential PET-MAD (137 atoms): 3,365 s on 16 vCPUs (AMD EPYC).", "anneals by molecular dynamics, and relaxations with a learned potential, and not DFT (116 atoms): 121 s on one shared H100.", "relaxations with a learned potential, and not DFT (116 atoms): 2 s on one shared H100.", "rev-vdW-DF2 relaxation of a slab in our DFT code, 4 runs (116 atoms): 97 to 156 s each on 16 vCPUs (AMD EPYC).", "rev-vdW-DF2 single point on a slab in our DFT code, with a search for lower electronic states, 2 runs (116 atoms): 69 to 389 s each on 16 vCPUs (AMD EPYC).", "a search for a fragment's poses with the learned potential PET-MAD (133 atoms): 1,931 s on 16 vCPUs (AMD EPYC).", "a search for a step's saddles with the learned potential PET-MAD, 3 runs (134 to 150 atoms): 6,125 to 9,842 s each on 16 vCPUs (AMD EPYC, Intel Xeon).", "a search for a fragment's poses among spectators with the learned potential PET-MAD (149 atoms): 751 s on 16 vCPUs (Intel Xeon).", "rev-vdW-DF2 search for a saddle and its ends in our DFT code, with the learned potential PET-MAD choosing the steps (150 atoms): 34,159 s on 16 vCPUs (Intel Xeon).", "a run of our DFT code that needed more memory, 2 runs (116 to 150 atoms): 295 to 14,821 s each on 16 vCPUs (AMD EPYC).", "rev-vdW-DF2 single point on a slab in our DFT code, with a search for lower electronic states, 2 runs (116 to 150 atoms): 346 to 551 s each on 32 vCPUs (AMD EPYC, Intel Xeon).", "r²SCAN+rVV10 single point on a slab in our DFT code, with a search for lower electronic states (116 atoms): 479 s on 16 vCPUs (AMD EPYC).", "optB88-vdW single point on a slab in our DFT code, with a search for lower electronic states (116 atoms): 127 s on 16 vCPUs (AMD EPYC).", "RPBE single point on a slab in our DFT code, with a search for lower electronic states (116 atoms): 114 s on 16 vCPUs (AMD EPYC).", "rev-vdW-DF2 search for a saddle and its ends in our DFT code, with the learned potential PET-MAD choosing the steps (150 atoms): 14,678 s on 32 vCPUs (AMD EPYC).", "rev-vdW-DF2 relaxation of a held top in our DFT code, with the learned potential PET-MAD choosing the steps (150 atoms): 1,660 s on 16 vCPUs (AMD EPYC 9755).", "r²SCAN+rVV10 single point on a slab in our DFT code, with a search for lower electronic states (150 atoms): 787 s on 32 vCPUs (Intel Xeon).", "optB88-vdW single point on a slab in our DFT code, with a search for lower electronic states (150 atoms): 361 s on 32 vCPUs (Intel Xeon).", "RPBE single point on a slab in our DFT code, with a search for lower electronic states (150 atoms): 291 s on 32 vCPUs (Intel Xeon).", "rev-vdW-DF2 force constants of an adsorbate by finite differences in our DFT code, 6 runs (150 atoms): 3,248 to 9,804 s each on 16 vCPUs (Intel Xeon)."]}